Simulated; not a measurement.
{"formula": "Hg2SnSiAs4", "space_group": "I-4", "property": "pair of antisites", "of": {"defect": "Si and Sn on each other's sites", "charge": 0}, "method": {"name": "r²SCAN+rVV10 supercell, relaxed in a fixed cell", "program": "dft", "known_error": "It wasn't checked against measurement; in our tests larger cells changed it by up to 0.52 eV, and may change it by more where the two atoms aren't neighbours or leave their sites."}, "notes": ["Two nearby atoms of unlike elements, from among As, Hg, Si and Sn, were exchanged in a supercell of 64 atoms that repeats every 12.0 Å, and all atoms were relaxed in the fixed cell.", "An element's sites are numbered in the order in which the structure lists them.", "The values leave out spin–orbit coupling."], "caution": "The crystal's structure or ground state is in some doubt; see the notes after the results.", "structure": {"cell": {"a": 5.995, "c": 11.52}, "sites": [["Hg", "2a", 0, 0, 0], ["Hg", "2c", 0, 0.5, 0.25], ["Sn", "2b", 0, 0, 0.5], ["Si", "2d", 0, 0.5, 0.75], ["As", "8g", 0.2289, 0.2697, 0.6332]], "relaxed_in": "r²SCAN+rVV10", "starting_structure": "a calculated one from the Open Quantum Materials Database"}, "values": {"energy_to_exchange_two_nearby_atoms_eV": 0.2}, "ground_state": {"method": "r²SCAN+rVV10", "program": "dft", "energy_above_hull_meV_per_atom": 31, "magnetic_order": "none"}, "notes_on_the_results": {"notes": ["The cheapest pair is Si–Sn (4.16 Å), whose exchange takes 0.20 eV.", "The mean distance to the atoms that were nearest to each site goes from 2.37 to 2.60 Å with Sn on Si's site (4 As) and from 2.62 to 2.39 Å with Si on Sn's site (4 As).", "A learned potential (PET-OMat) gave DFT its first guesses, and found no other low minimum by pushing the atoms around this pair, leaving aside any in which it goes back. Also relaxed: Hg1–Sn (4.24 Å), 0.50 eV higher; Hg2–Sn (4.16 Å), 0.67 eV higher. That comparison is only on the relaxation's coarser k-points. Further pairs were relaxed only with that potential, which puts Hg1–Si (4.16 Å), As–Sn (2.62 Å), As–Si (2.37 Å) and 3 more higher, though it can misrank them.", "The remaining notes are on the crystal's structure and ground state.", "The ground state's bands, in r²SCAN+rVV10, touch or overlap only slightly, and that functional can close a real gap."]}, "run_times": {"this_property": ["The learned potential PET-OMat, relaxations of a supercell with an antisite pair (64 atoms, 9 defect positions): 43 s on 16 vCPUs (AMD EPYC).", "r²SCAN+rVV10 relaxation in a fixed cell, 3 runs (64 atoms, 9 k-points): from 86 s (4 steps) to 93 s (7 steps) on 16 vCPUs (AMD EPYC), summing to 4.5 min.", "r²SCAN+rVV10 relaxation in a fixed cell (64 atoms, 9 k-points, 4 steps): 5 s on one H100 GPU.", "r²SCAN+rVV10 single point, 7 runs (64 atoms): from 87 s (9 k-points, spin-polarised) to 2.5 min (32 k-points) on 16 vCPUs, summing to 12 min.", "r²SCAN+rVV10 single point (8 atoms, 72 k-points): 18 s on 4 vCPUs (Intel Xeon Platinum 8259CL).", "r²SCAN+rVV10 single point (64 atoms, 32 k-points): 6 s on one H100 GPU.", "Together these used 4.6 vCPU-hours and 11 s of an H100.", "Its runs, timed or not, include those on the perfect crystal."]}}